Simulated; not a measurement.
{"formula": "Ta5Ru6Sb", "space_group": "Immm", "property": "optical response and colour of a metal", "method": {"name": "r²SCAN", "program": "dft", "known_error": "In our tests on 21 metals, its reflectance near 633 nm missed the measured one by 4 percentage points in the median, but by 19 to 28 in copper, TiN and AuAl₂, and in an earlier test by 38 in VN."}, "notes": ["The spectrum is that of independent particles, without local fields or spin–orbit coupling. The free electrons' damping isn't calculated, but taken as 0.1 eV. The transitions between bands are smeared by 0.1 eV, and their lifetimes, which would smooth peaks and dips, are left out.", "A reflectance is a flat surface's at normal incidence, and the colour is that of its mirror reflection in daylight. They and ε are means over polarisations. The film is free-standing and has that mean ε, and the sunlight is AM1.5G. The sphere is far smaller than the wavelength, and a value for a range is a mean over photon energy.", "The lowest plasmon is taken as the first energy at which ε₁ rises through zero with an ε₂ under 2, or under 5 if that zero is sharp. The strongest peak of energy loss can lie far higher. Over 8 eV ε₁ often grazes zero, so the plasmon can be many eV wide, and another zero could have counted. Its energy hasn't been tested against measurement."], "values": {"unscreened_plasma_energy_of_free_electrons_eV": 3.27, "least_unscreened_plasma_energy_over_polarisations_eV": 2.29, "polarisation_of_plasmon_and_onset": "along b", "lowest_plasmon_eV": 23.48, "interband_onset_eV": null, "reflectance_percent": {"450 nm": 55, "550 nm": 56, "633 nm": 54, "650 nm": 54}, "permittivity_at_633_nm": {"ε1": 16, "ε2": 28}, "interband_ε2": {"0.5 eV": 29, "0.75 eV": 24, "1 eV": 29, "1.25 eV": 30, "1.5 eV": 29, "2 eV": 28, "3 eV": 27, "5 eV": 16}, "colour_CIELAB": {"L*": 79, "a*": 0, "b*": 0, "C*": 0}, "sunlight_absorbed_by_an_opaque_piece_percent": 44, "daylight_through_a_10_nm_film_percent": 14, "width_of_hyperbolic_range_eV": 0.0, "absorption_of_a_small_sphere_in_water_um2_per_um3": {"400 to 700 nm": 7.4, "700 to 1350 nm": 3.1}, "mean_interband_ε2_from_800_to_2500_nm": 28}, "structure": {"cell": {"a": 4.314, "b": 6.879, "c": 12.778}, "sites": [["Ta", "2a", 0, 0, 0], ["Ta", "4i", 0, 0, 0.3211], ["Ta", "4j", 0.5, 0, 0.1492], ["Ru", "4h", 0, 0.2262, 0.5], ["Ru", "8l", 0, 0.2645, 0.1691], ["Sb", "2d", 0.5, 0, 0.5]], "relaxed_in": "r²SCAN", "starting_structure": "a calculated one from the Alexandria database"}, "ground_state": {"method": "r²SCAN", "program": "dft", "energy_above_hull_meV_per_atom": 68, "magnetic_order": "none"}, "notes_on_the_results": {"notes": ["The free electrons' plasma energy is 3.27 eV (2.9 along a, 4.3 along b and 2.3 along c). The plasmon is given for light polarised along b, where the crystal conducts best. That polarisation's ε₁ first rises through zero at 0.81 eV, but with an ε₂ of 18 that is too damped to count as a plasmon. The lowest zero that is sharp, or has little loss, is the plasmon at 23.48 eV.", "Up to 8 eV, the mean ε₂ of the transitions between bands has a local peak of 30 at 1.3 eV. For light polarised along b, the ε₂ of the transitions between bands is already over 1 at 0.3 eV, the lowest energy that is looked at, so no onset is given. A clear window, in which it stays under 1 just above the plasmon, is looked for only where the plasmon lies under 5 eV.", "At 633 nm, depending on the polarisation, it reflects 57% along a, 51% along b and 55% along c, a contrast of 6 points.", "The absorption of a small sphere of it in water has no strong, clear peak between 0.5 and 5 eV, but rises to 34 μm² per μm³ by 5 eV. The sphere's plasmon needs ε₁ near −3.5 and a small ε₂.", "From 3.23 eV to 4.24 eV, ε₁ is negative for one polarisation and positive for another, and that is the widest of several such stretches. But to count as hyperbolic it has to be larger in size than ε₂ in both, and no such range is 0.05 eV wide. Within that stretch it comes nearest at 3.60 eV, where ε is −3.9 + 22i along a, 3.0 + 24i along b and −2.3 + 20i along c."]}, "run_times": {"this_property": ["r²SCAN single point with independent-particle optics (12 atoms, 320 k-points, 160-point k-mesh for the optics, 203 bands, k·p interpolation between the k-points): 3.5 min on 4 vCPUs (Intel Xeon)."]}}